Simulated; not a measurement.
{"material": "amorphous C₆₃H₂₂Si₈N₇ at 1.987 g/cm³", "family": "covalent amorphous films", "design": {"base": "C", "second": "H", "second_percent": 22, "third": "N", "third_percent": 7, "fourth": "Si", "fourth_percent": 8, "packing": 69}, "nominal_atomic_percent": {"C": 63.0, "H": 22.0, "N": 7.0, "Si": 8.0}, "method": "One cell of this glass, which learned potentials quenched from the melt and DFT then relaxed. One cell's values scatter about the glass's. Springs hindered gas molecules from forming while it was hot, and where there is Si they also hinder any O from bonding to C or H. The density is an input. So fast a quench leaves far more dangling bonds than a real film has, and the composition may really crystallise or unmix. VASP then calculated the cells in r²SCAN+rVV10 at one k-point, without spin. A learned potential proposes how the ions follow a strain or a field, and directions in which it slides are pinned. That can leave one cell's modulus a fifth too high. The moduli are Voigt's averages, an upper bound. Neighbours are counted within 0.4 Å of the sum of their covalent radii but not across four-membered rings, and their means are over the atoms other than hydrogen. The mean bond length averages each kind of bond's median, and leaves out bonds to hydrogen. The formation energy is from the elements' crystals and molecules, with no correction. The electrons' responses are plain r²SCAN's. The spectrum is of independent electrons on a finer mesh, with the empty bands raised by HSE06's shift. The index is at 633 nm, from ε∞ in a finite field, with that spectrum's dispersion.", "check_against_measurements": {"summary": "Against measurements on deposited films, at their measured densities, this method's mean error, and its root-mean-square error in a change, were: Young's modulus 15% high and 31% (9 cases, and 4 with no value); index 31% high and 76% (10 cases, and 7 with no value); dielectric constant κ 4% low and 23% (13 cases, and 1 with no value). Over amorphous materials of all sorts, they were 1% high and 2% for 50 bond lengths, and 1% high and 13% for 53 coordination numbers. The index did no better than predicting no change. No formation energy or thermal conductivity was compared.", "properties": {"Young's modulus": {"bar": "missed, with an error in a change of 31%, against a bar of 22% and 143% for predicting no change", "least_change_taken_as_resolved": "37%"}, "dielectric constant κ": {"bar": "missed, with an error in a change of 23%, against a bar of 15% and 40% for predicting no change", "least_change_taken_as_resolved": "27%"}, "mean bond length": {"bar": "missed, with an error in a change of 2.7% among films, against a bar of 2% and 22% for predicting no change", "least_change_taken_as_resolved": "4%"}, "mean coordination number": {"bar": "missed, with an error in a change of 13% (15% among films), against a bar of 10% and 69% for predicting no change", "least_change_taken_as_resolved": "17%"}}, "failed": {"refractive index": "an error in a change of 76%, against a bar of 3.5% and 18% for predicting no change"}}, "atoms_in_the_cell": {"C": 74, "H": 26, "N": 8, "Si": 9}, "density_g_per_cm3": 1.987, "youngs_modulus_gpa": 133.235, "mean_coordination": 3.187, "mean_bond_length_angstrom": 1.53, "formation_energy_ev_per_atom": 0.2, "pressure_gpa": 0.582, "bulk_modulus_gpa": 88.945, "shear_modulus_gpa": 53.279, "hse06_gap_between_levels_at_gamma_ev": 0.393, "failures": ["It gave no response to a field. Its gap in r²SCAN is under 0.25 eV, which is too narrow for a finite field."], "structure_from_the_learned_potential": {"cubic_cell_side_angstrom": 10.227, "positions_angstrom": {"C": [[8.088, 3.389, 8.122], [1.632, 1.201, 1.972], [4.25, 5.433, 7.501], [4.612, 3.21, 0.341], [1.066, 8.166, 6.885], [0.612, 1.344, 9.613], [3.997, 2.662, 2.603], [3.864, 4.787, 6.376], [3.726, 2.462, 1.287], [1.737, 7.95, 1.316], [0.575, 6.218, 8.438], [8.392, 4.093, 6.988], [5.905, 9.818, 8.97], [8.051, 2.304, 2.001], [4.252, 10.047, 3.018], [2.042, 1.215, 3.362], [8.871, 2.468, 8.818], [7.751, 8.972, 1.894], [1.935, 1.724, 9.864], [4.015, 3.82, 9.461], [6.59, 4.747, 0.083], [8.286, 0.943, 2.264], [1.367, 0.904, 6.913], [8.65, 5.942, 9.553], [5.709, 0.531, 9.926], [10.134, 0.716, 0.389], [6.83, 2.347, 1.12], [9.09, 7.872, 8.094], [4.667, 4.782, 8.729], [3.705, 9.05, 2.348], [9.069, 8.929, 2.555], [9.813, 0.528, 4.227], [8.328, 9.177, 7.896], [7.913, 5.164, 0.299], [1.032, 1.023, 4.452], [4.822, 2.431, 6.431], [6.436, 7.073, 2.912], [3.337, 0.594, 3.904], [10.061, 1.869, 8.474], [9.294, 4.123, 4.669], [2.902, 8.061, 9.425], [6.667, 0.938, 6.43], [7.023, 8.961, 8.607], [6.92, 7.593, 8.807], [3.225, 2.129, 3.724], [9.851, 2.339, 6.022], [3.847, 3.344, 5.939], [6.798, 7.953, 1.866], [4.644, 6.975, 7.74], [8.958, 3.268, 2.47], [9.552, 3.098, 3.788], [9.523, 0.239, 2.725], [9.251, 3.6, 6.011], [5.857, 6.707, 8.691], [0.374, 0.667, 1.692], [6.559, 0.978, 0.779], [5.795, 5.423, 9.269], [7.438, 0.117, 1.545], [10.013, 1.943, 4.622], [6.026, 3.463, 0.597], [3.103, 0.24, 5.305], [0.256, 1.705, 7.128], [8.239, 7.037, 8.817], [2.455, 1.752, 0.933], [1.83, 0.661, 5.643], [0.143, 7.387, 7.77], [1.758, 8.19, 10.218], [5.226, 6.372, 2.71], [3.666, 7.556, 8.626], [3.097, 3.142, 4.793], [2.913, 8.014, 2.145], [4.3, 10.17, 6.085], [5.154, 1.053, 6.303], [10.039, 5.623, 9.445]], "H": [[0.819, 8.37, 9.711], [1.935, 0.525, 7.748], [4.93, 6.272, 1.665], [7.809, 4.974, 6.756], [7.0, 1.387, 7.367], [8.531, 2.306, 9.829], [7.185, 3.675, 8.624], [5.272, 0.148, 2.854], [8.895, 10.077, 8.159], [0.539, 9.067, 6.584], [2.985, 3.64, 9.21], [1.596, 5.887, 8.285], [2.518, 2.072, 9.03], [4.832, 3.298, 2.866], [1.222, 4.591, 0.286], [4.746, 1.014, 9.847], [7.054, 1.64, 5.68], [5.618, 2.978, 6.929], [6.02, 8.081, 1.118], [9.147, 0.344, 0.168], [3.627, 5.424, 5.541], [1.904, 8.528, 7.482], [2.502, 3.984, 4.452], [4.979, 9.6, 8.452], [1.29, 5.098, 5.769], [6.383, 5.77, 5.243]], "N": [[8.718, 7.003, 4.923], [3.511, 7.585, 5.069], [0.23, 4.746, 0.19], [0.817, 8.1, 3.987], [9.063, 9.856, 5.153], [1.132, 5.828, 5.085], [6.469, 8.353, 5.612], [9.891, 6.032, 2.56]], "Si": [[9.264, 4.79, 1.495], [0.268, 7.66, 2.352], [7.605, 9.614, 6.169], [4.783, 8.323, 6.14], [7.012, 6.978, 4.7], [9.404, 8.434, 4.34], [3.811, 7.108, 3.459], [1.733, 7.42, 5.294], [9.802, 5.79, 4.291]]}}, "structure_relaxed_by_dft": {"cubic_cell_side_angstrom": 10.227, "positions_angstrom": {"C": [[8.044, 3.384, 8.104], [1.64, 1.185, 1.969], [4.256, 5.446, 7.51], [4.612, 3.22, 0.346], [1.069, 8.125, 6.908], [0.619, 1.339, 9.607], [3.94, 2.734, 2.58], [3.825, 4.808, 6.395], [3.723, 2.449, 1.27], [1.778, 7.97, 1.332], [0.562, 6.163, 8.433], [8.322, 4.071, 6.972], [5.896, 9.806, 8.977], [8.026, 2.294, 2.021], [4.265, 10.158, 2.98], [2.042, 1.218, 3.361], [8.901, 2.515, 8.831], [7.758, 8.967, 1.892], [1.959, 1.679, 9.846], [4.005, 3.841, 9.455], [6.597, 4.726, 0.103], [8.272, 0.929, 2.284], [1.334, 0.841, 6.914], [8.655, 5.935, 9.582], [5.678, 0.513, 9.934], [10.128, 0.733, 0.39], [6.835, 2.336, 1.12], [9.078, 7.834, 8.07], [4.663, 4.792, 8.738], [3.718, 9.117, 2.383], [9.083, 8.939, 2.554], [9.812, 0.523, 4.225], [8.345, 9.16, 7.886], [7.91, 5.153, 0.33], [1.032, 0.98, 4.442], [4.815, 2.456, 6.446], [6.453, 7.054, 2.894], [3.359, 0.685, 3.902], [10.063, 1.892, 8.477], [9.293, 4.113, 4.668], [2.92, 8.015, 9.432], [6.671, 0.966, 6.431], [7.041, 8.965, 8.649], [6.932, 7.612, 8.872], [3.212, 2.197, 3.722], [9.868, 2.344, 6.015], [3.824, 3.371, 5.948], [6.831, 7.931, 1.845], [4.682, 6.968, 7.739], [8.921, 3.267, 2.512], [9.585, 3.082, 3.777], [9.517, 0.239, 2.725], [9.238, 3.597, 5.999], [5.88, 6.694, 8.725], [0.367, 0.676, 1.696], [6.566, 0.972, 0.755], [5.806, 5.421, 9.292], [7.451, 0.11, 1.52], [10.017, 1.938, 4.614], [6.012, 3.46, 0.614], [3.118, 0.291, 5.308], [0.264, 1.688, 7.119], [8.241, 7.02, 8.832], [2.476, 1.703, 0.919], [1.817, 0.608, 5.636], [0.127, 7.328, 7.758], [1.783, 8.167, 0.001], [5.229, 6.374, 2.682], [3.713, 7.555, 8.634], [3.089, 3.2, 4.796], [2.958, 8.064, 2.179], [4.304, 10.18, 6.093], [5.152, 1.09, 6.313], [10.03, 5.583, 9.457]], "H": [[0.837, 8.314, 9.71], [1.881, 0.443, 7.757], [4.917, 6.312, 1.63], [7.664, 4.883, 6.679], [7.004, 1.367, 7.396], [8.627, 2.442, 9.876], [7.125, 3.625, 8.607], [5.247, 0.325, 2.726], [8.962, 10.027, 8.146], [0.545, 9.03, 6.605], [2.983, 3.633, 9.184], [1.583, 5.822, 8.276], [2.556, 2.012, 9.012], [4.724, 3.442, 2.836], [1.242, 4.596, 0.319], [4.68, 0.932, 9.891], [7.081, 1.671, 5.691], [5.636, 3.016, 6.894], [6.079, 8.039, 1.062], [9.128, 0.397, 0.153], [3.569, 5.453, 5.573], [1.918, 8.467, 7.504], [2.522, 4.058, 4.445], [4.98, 9.561, 8.441], [1.317, 5.083, 5.72], [6.356, 5.752, 5.235]], "N": [[8.71, 6.985, 4.912], [3.514, 7.592, 5.084], [0.24, 4.683, 0.204], [0.812, 8.109, 3.998], [9.051, 9.86, 5.152], [1.15, 5.823, 5.045], [6.466, 8.36, 5.607], [9.904, 6.042, 2.551]], "Si": [[9.277, 4.784, 1.506], [0.289, 7.675, 2.358], [7.602, 9.634, 6.174], [4.778, 8.372, 6.15], [7.006, 6.978, 4.715], [9.393, 8.434, 4.346], [3.837, 7.106, 3.487], [1.735, 7.426, 5.302], [9.809, 5.789, 4.28]]}}, "run_times": ["melt and quenches on learned NEPs in LAMMPS, and an anneal on PET-MAD-S 1.6, 6 runs (116 to 118 atoms): 4,502 to 6,259 s each on 4 vCPUs (AMD EPYC).", "r²SCAN+rVV10 relaxation in VASP, 5 runs (116 to 118 atoms): 386 to 597 s each on 16 vCPUs (AMD EPYC, Intel Xeon).", "a step, with no result, 3 runs: 72 to 107 s each on 16 vCPUs (AMD EPYC).", "r²SCAN+rVV10 elastic constants in VASP, 5 runs (116 to 118 atoms): 695 to 1,794 s each on 16 vCPUs (AMD EPYC).", "HSE06 levels in VASP, 3 runs (116 to 118 atoms): 133 to 664 s each on 16 vCPUs (AMD EPYC).", "r²SCAN optical spectrum in VASP, 3 runs (116 to 118 atoms): 218 to 487 s each on 16 vCPUs (AMD EPYC)."]}